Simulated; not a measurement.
{"formula": "Ba3GeN", "space_group": "C2/m", "property": "effective masses", "method": {"name": "r²SCAN+rVV10 without spin–orbit coupling or phonons, as the bare bands' conductivity masses, averaged over each edge's carriers at 300 K", "program": "The DFT code and BoltzTraP2 26.3.1", "known_error": "In our tests against HSE06 with spin–orbit coupling, r²SCAN's mean masses were 8% off for the electrons of 12 semiconductors and 13% off for the holes of nine, which were mostly too light."}, "notes": ["A carrier's mass is the harmonic mean over directions.", "The distance to the next band is the least at one k-point, among the states within 0.1 eV of the edge.", "Coordinates of k are in the reciprocal axes of the conventional cell."], "caution": "The crystal's structure or ground state is in some doubt; see the notes after the results.", "structure": {"cell": {"a": 7.248, "b": 12.422, "c": 7.729, "beta": 108.89}, "sites": [["Ba", "4i", 0.0616, 0, 0.7952], ["Ba", "8j", 0.1486, 0.2943, 0.7689], ["Ge", "4i", 0.3669, 0, 0.5761], ["N", "4g", 0, 0.1686, 0]], "relaxed_in": "r²SCAN+rVV10", "starting_structure": "a calculated one from the Alexandria database"}, "values": {"electron_mass_mₑ": 0.6, "electron_masses_by_direction_mₑ": {"at 15° from the normal to the ab plane": 0.41, "along b": 0.46, "at 15° from a": 2.8}, "electron_density_of_states_mass_mₑ": 1.1, "effective_density_of_conduction_states_at_300_K_per_cm3": 2.9e+19, "conduction_bottom_at": "Γ", "distance_to_the_next_conduction_band_eV": 0.48, "hole_mass_mₑ": 0.51, "hole_masses_by_direction_mₑ": {"normal to the ab plane": 0.25, "along a": 0.69, "along b": 2.7}, "hole_density_of_states_mass_mₑ": 1.1, "effective_density_of_valence_states_at_300_K_per_cm3": 3.1e+19, "valence_top_at": "near k = (0.59, 0.01, −0.6)", "distance_to_the_next_valence_band_eV": 0.47}, "ground_state": {"method": "r²SCAN+rVV10", "program": "dft", "energy_above_hull_meV_per_atom": 72, "magnetic_order": "none"}, "notes_on_the_results": {"notes": ["The remaining notes are on the crystal's structure and ground state.", "In r²SCAN+rVV10, a gap as narrow as this crystal's is often half the real one, or less."]}, "run_times": {"this_property": ["r²SCAN+rVV10 single point with band energies, 6 runs (10 atoms, 84 k-points): from 8 s (bands at 55 k-points) to 24 s (bands at 251 k-points) on 16 vCPUs (AMD EPYC), summing to 91 s.", "r²SCAN+rVV10 single point with band energies (10 atoms, 84 k-points, bands at 2 k-points): 15 s on 4 vCPUs (AMD EPYC).", "BoltzTraP2, band interpolation and Boltzmann transport (10 atoms, 4 bands, 729 irreducible k-points): 29 s on 4 vCPUs (AMD EPYC).", "Together these used 27 vCPU-minutes."]}}